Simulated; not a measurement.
{"formula": "La2Mo3O12", "space_group": "C2/c", "property": "surface energy and band edges", "of": {"face": "(0 1 0)", "termination": "4 O, with 2 O at 0.14 Å beneath it as cut"}, "method": {"name": "r²SCAN on a slab, with HSE06 for the band edges that are marked so", "program": "dft", "known_error": "In our tests on ten faces, ionisation energies were on average 0.4 eV off in HSE06 and 0.8 in r²SCAN, and up to 1.1 and 1.7 too low (MgO), and seven faces' affinities 0.3 and 0.4 eV off on average, and up to 0.9 and 1.2; the surface energy is untested."}, "notes": ["The cut breaks 9.2 La–O (2.47 to 2.54 Å) bonds per nm², for the two new faces together.", "The slab is bare and stoichiometric. A learned potential (PET-OMat) chose its cut and starting positions, from which r²SCAN relaxed it, with its middle held. A reconstruction may have been missed.", "The remaining notes are on the crystal's structure and ground state.", "In a wide-gap oxide of Ti, V, Nb, Ta, Mo or W, the gap in r²SCAN is typically 0 to 15% below the measured edge of absorption, by our tests."], "values": {"surface_energy_J_per_m2": 0.49, "ionisation_energy_eV": 7.71, "electron_affinity_eV": 3.68, "ionisation_energy_hse06_eV": 8.45, "electron_affinity_hse06_eV": 3.36, "gap_at_face_eV": 4.03, "tensile_surface_stress_averaged_over_directions_N_per_m": 0.9, "outer_atoms_move_out_from_slab_middle_A": {"O": -0.02}}, "structure": {"cell": {"a": 7.594, "b": 11.909, "c": 12.035, "beta": 108.26}, "sites": [["La", "8f", 0.1706, 0.1236, 0.0908], ["Mo", "4e", 0, 0.8751, 0.25], ["Mo", "8f", 0.1656, 0.3708, 0.5746], ["O", "8f", 0.0169, 0.447, 0.9007], ["O", "8f", 0.0621, 0.2748, 0.4616], ["O", "8f", 0.1203, 0.2036, 0.8797], ["O", "8f", 0.157, 0.0442, 0.4576], ["O", "8f", 0.1622, 0.0385, 0.7168], ["O", "8f", 0.232, 0.1978, 0.291]], "relaxed_in": "r²SCAN", "starting_structure": "a calculated one from the Materials Project", "slab": {"atoms": 102, "thickness_A": 17.9, "surface_cell": {"a": 7.59, "b": 12.03, "gamma": 108.3}}}, "ground_state": {"method": "r²SCAN", "program": "dft", "energy_above_hull_meV_per_atom": 0, "magnetic_order": "none"}, "notes_on_the_results": {"notes": ["Another cut of this face gives 0.49 J/m²."]}, "run_times": {"this_property": ["The learned potential PET-OMat, first guess at the structure, which DFT may not use (34 atoms): 16 s on 4 vCPUs (AMD EPYC).", "The learned potential PET-OMat, screening and relaxations of candidate slabs, 5 runs: from 10 s (at most 128 atoms) to 19 min (at most 128 atoms, 12 faces) on 16 vCPUs (AMD EPYC), summing to 45 min.", "r²SCAN relaxation in a fixed cell, 2 runs (68 atoms, 6 k-points, cell with vacuum, 9 steps): 2.1 to 2.7 min each on 4 vCPUs (Intel Xeon 6975P-C).", "r²SCAN relaxation in a fixed cell, 6 runs (cell with vacuum): from 34 s (68 atoms, 6 k-points, 7 steps) to 9.4 min (272 atoms, 4 k-points, 10 steps) on 16 vCPUs (AMD EPYC), summing to 20 min.", "r²SCAN single point, 8 runs: from 14 s (68 atoms, 6 k-points, cell with vacuum) to 3.2 min (272 atoms, 4 k-points, cell with vacuum) on 16 vCPUs (AMD EPYC), summing to 7.3 min.", "r²SCAN single point, 6 runs: from 21 s (68 atoms, 2 k-points, cell with vacuum) to 90 s (68 atoms, 6 k-points, cell with vacuum) on 4 vCPUs, summing to 3.9 min.", "r²SCAN single point with band energies, 4 runs (cell with vacuum): from 96 s (102 atoms, 6 k-points, bands at 17 k-points) to 12 min (272 atoms, 4 k-points, bands at 14 k-points) on 16 vCPUs (AMD EPYC), summing to 17 min.", "r²SCAN single point with band energies (34 atoms, 12 k-points, bands at 1 k-point): 17 s on 4 vCPUs (AMD EPYC).", "HSE06 single point with band energies (34 atoms, 12 k-points, bands at 1 k-point): 21 s on 16 vCPUs (AMD EPYC).", "HSE06 single point, 3 runs (68 atoms, 2 k-points, cell with vacuum): 44 to 57 s each on 16 vCPUs (AMD EPYC), summing to 2.5 min.", "Together these used 25 vCPU-hours.", "These runs were for 4 cuts of its faces together."]}}